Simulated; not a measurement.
{"formula": "Zr11Ni4Zn9", "space_group": "Cmmm", "property": "Bader charges", "method": {"name": "r²SCAN, with Bader's analysis of the density", "program": "our DFT code", "known_error": "In our tests on over 100 crystals, our DFT code's and VASP's mean charges of an element differed by 0.01 e in the median, and by about 0.3 e at most, in perchlorates, where our DFT code's match a calculation with all the electrons."}, "notes": ["Sites are numbered by element in the order of the structure's list, and are given only where an element's atoms differ by 0.05 e or more.", "A Bader charge is not an oxidation state: in a salt it's usually smaller, and in an alloy it also counts how the atoms share the space.", "Our own script averages the atoms' charges, and gives any maximum of the density on a bond between two like atoms of a non-metal or metalloid to those atoms.", "Electrons between the atoms, as in an electride, count as an atom's unless the density has a maximum there.", "The remaining notes are on the crystal's structure and ground state.", "r²SCAN can give a metal moments that are too large, or that the real one lacks, and can choose the wrong order."], "caution": "The crystal's structure or ground state is in some doubt; see the notes after the results.", "structure": {"cell": {"a": 12.948, "b": 19.645, "c": 3.296}, "sites": [["Zr", "2a", 0, 0, 0], ["Zr", "4g", 0.3022, 0, 0], ["Zr", "4i", 0, 0.1652, 0], ["Zr", "4i", 0, 0.3695, 0], ["Zr", "8p", 0.2386, 0.1707, 0], ["Ni", "8q", 0.1526, 0.3998, 0.5], ["Zn", "2c", 0.5, 0, 0.5], ["Zn", "8q", 0.1041, 0.2652, 0.5], ["Zn", "8q", 0.1436, 0.07, 0.5]], "relaxed_in": "r²SCAN", "starting_structure": "a calculated one from the Alexandria database"}, "values": {"mean_charges_e": {"Zr": 1.27, "Ni": -1.46, "Zn": -0.9}, "charges_of_unlike_sites_e": {"Zr1": 1.15, "Zr2": 1.49, "Zr3": 0.98, "Zr4": 1.49, "Zr5": 1.21, "Zn1": -0.51, "Zn2": -0.96, "Zn3": -0.94}, "mean_basin_volumes_Å3": {"Zr": 15.9, "Ni": 17.5, "Zn": 19.4}}, "ground_state": {"method": "r²SCAN", "program": "our DFT code", "energy_above_hull_meV_per_atom": 5, "magnetic_order": "ferromagnetic", "kind_of_order_is_decided_in_this_method": false}, "notes_on_the_results": {"notes": ["The remaining notes are on the crystal's structure and ground state.", "The magnetic order is undecided, since the lowest states are too close to rank with confidence."]}, "run_times": {"this_property": ["Our DFT code, r²SCAN single point with Bader charges (24 atoms, 256 k-points, spin-polarised): 3.9 min on 16 vCPUs (Intel Xeon)."]}}